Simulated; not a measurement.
{"formula": "AgF2", "space_group": "Pbca", "property": "magnetic ground state among collinear orders", "method": {"name": "r²SCAN", "program": "dft", "known_error": "On insulators without a U in our tests, it told rightly whether a magnet has a net moment or is an antiferromagnet in 124 of 135, missed measured ordered moments by 0.4 μB on average, and gave an order to 9 of 22 that really have none."}, "notes": ["The moments are spins alone, and a site's is that within a sphere whose radius is about 0.4 of its atom's shortest bond."], "caution": "Some of these results are doubtful; see the notes after them.", "values": {"magnetic_order": "antiferromagnetic", "kind_of_order_is_decided_in_this_method": true, "net_moment_μB_per_formula_unit": 0.0, "site_moments_μB": {"Ag": [0.48, -0.48]}, "list_of_orders": [{"order": "the ground state's order (spins opposed in all of the Ag–Ag pairs at 3.75 Å, all at 3.88 Å and none at 4.03 Å)", "energy_meV_per_magnetic_atom": -33}, {"order": "spins opposed in all of the Ag–Ag pairs at 3.75 Å, half at 3.88 Å and half at 4.03 Å", "energy_meV_per_magnetic_atom": -32}, {"order": "spins opposed in all of the Ag–Ag pairs at 3.75 Å, none at 3.88 Å and all at 4.03 Å", "energy_meV_per_magnetic_atom": -28}, {"order": "spins opposed in half of the Ag–Ag pairs at 3.75 Å, half at 3.88 Å and none at 4.03 Å", "energy_meV_per_magnetic_atom": -19.6}, {"order": "parallel spins (0.6 μB on Ag)", "energy_meV_per_magnetic_atom": 0}]}, "structure": {"cell": {"a": 5.145, "b": 5.622, "c": 5.782}, "sites": [["Ag", "4a", 0, 0, 0], ["F", "8c", 0.1872, 0.1978, 0.37]], "relaxed_in": "r²SCAN", "starting_structure": "a measured one from the Crystallography Open Database"}, "measured": ["The measured magnetic order is antiferromagnetic, at low temperature (quoted by Jezierski et al., arXiv:2402.17399, 2024).", "The measured ordered moment of its Ag atoms is 0.7 μB (quoted by Gawraczyński et al., arXiv:1804.00329, 2018).", "A real order can be non-collinear, or repeat over a longer distance than any of the few arrangements that are calculated.", "An ordered moment that is measured by neutrons includes the orbital part, and in an antiferromagnet is lowered by zero-point fluctuations of the spins, while a calculated one is the spin within a sphere."], "ground_state": {"method": "r²SCAN", "program": "dft", "energy_above_hull_meV_per_atom": 0}, "notes_on_the_results": {"notes": ["By their coarse meshes of k-points, the list's energies can be several meV off.", "Spins are opposed in all of the Ag–Ag pairs at 3.81 Å and in all at 3.87 Å. The spins form alternating (100) layers, 2.6 Å apart.", "This is the lowest state found from 16 collinear starts. The list's distances and energies, per Ag, are from rougher runs with fewer k-points, on the structure relaxed from parallel spins. With the two compared states relaxed and with the full k-points, this state lies 53 meV per Ag below parallel spins. The list leaves out further states, from −19.6 up. In the list, the state at 0 is a metal.", "Without a U, the gap in r²SCAN of a compound with moments on an open d shell can be several times too narrow."]}}